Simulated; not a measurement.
{"formula": "V5S4", "space_group": "I4/m", "property": "effective masses", "method": {"name": "HSE06 without spin–orbit coupling or phonons, as the bare bands' conductivity masses, averaged over each edge's carriers at 300 K", "program": "dft"}, "notes": ["Holes at 300 K, from the DFT code's levels in HSE06, without spin–orbit coupling, which isn't set up here for magnets. The sums are on a k-mesh of 1,792 points, which is filled where there are carriers. HSE06's levels were found at 272 distinct points, and give a gap of 1.03 eV.", "HSE06 can open a false gap in a magnetic chalcogenide, pnictide or intermetallic compound of V, Cr, Fe, Co or Ni that is really a metal, or make a real gap far too wide: in one of our tests three times the measured one.", "The remaining notes are on the crystal's structure and ground state.", "r²SCAN can give a metal moments that are too large, or that the real one lacks, and can choose the wrong order."], "caution": "Some of these results are doubtful; see the notes after them.", "values": {"electron_mass_mₑ": 1.2, "electron_mass_in_the_lightest_direction_mₑ": 0.44, "electron_mass_in_the_heaviest_direction_mₑ": 11, "electron_density_of_states_mass_mₑ": 6.0, "effective_density_of_conduction_states_at_300_K_per_cm3": 3.7e+20, "hole_mass_mₑ": 4.1, "hole_mass_in_the_lightest_direction_mₑ": 1.5, "hole_mass_in_the_heaviest_direction_mₑ": 33, "hole_density_of_states_mass_mₑ": 9.9, "effective_density_of_valence_states_at_300_K_per_cm3": 7.9e+20}, "structure": {"cell": {"a": 9.061, "c": 3.248}, "sites": [["V", "2a", 0, 0, 0], ["V", "8h", 0.3017, 0.3798, 0], ["S", "8h", 0.0641, 0.2697, 0]], "relaxed_in": "r²SCAN", "starting_structure": "a measured one from the Crystallography Open Database"}, "ground_state": {"method": "r²SCAN", "program": "dft", "energy_above_hull_meV_per_atom": 96, "magnetic_order": "antiferromagnetic"}, "notes_on_the_results": {"notes": ["Electrons at 300 K, from the DFT code's levels in HSE06, without spin–orbit coupling, which isn't set up here for magnets. The sums are on a k-mesh of 2,560 points, which is filled where there are carriers. HSE06's levels were found at 143 distinct points, and give a gap of 1.03 eV.", "Over all their valleys, the conductivity mass is 10.8 mₑ in the ab plane and 0.44 along c, with a harmonic mean of 1.22. The density-of-states mass is 6.05 mₑ, and so the complexity factor is 11.1, which is that mass over the conductivity mass's harmonic mean in all three directions, both unrounded, to the power 3/2. Somewhere among the calculated states within 0.1 eV of the edge, the band meets the next of its spin.", "The magnetic cell is twice as large as the crystal's primitive cell. That folds the bands, so the next band can be the same one, brought from another wavevector.", "In these bands the largest site moment is 1.93 μB, against r²SCAN's 1.36 μB. The masses are averaged over any magnetic domains, with the moments held in their order, which a real crystal may have lost at 300 K.", "Over all their valleys, the conductivity mass is 33.2 mₑ in the ab plane and 1.47 along c, with a harmonic mean of 4.06. The density-of-states mass is 9.95 mₑ, and so the complexity factor is 3.8, which is that mass over the conductivity mass's harmonic mean in all three directions, both unrounded, to the power 3/2. Among the calculated states within 0.1 eV of the edge and the valleys within 0.2 eV, the next band of its spin lies at least 0.21 eV lower at the same wavevector.", "HSE06 can misplace one valley against another by 0.1 eV. The assured values, the least that are left with any one moved that far, though none beyond 0.2 eV is moved towards the edge, are 5.14 mₑ for the density-of-states mass and 1.5 for the complexity factor. With such a move either way, of the farther valleys too, or with none, the conductivity mass is estimated at 0.86 to 2.09 mₑ in whichever direction is then lightest, and 13.5 to 85 in the heaviest.", "Real carriers in bands so narrow often hop as small polarons, which are left out."], "on_the_method": {"known_error": "We have no test on magnets or on bands so narrow, and in our tests on 15 crystals without moments and with gaps over 1 eV, HSE06's electron masses were typically 10% from the measured ones, while holes' are less sure."}}, "run_times": {"this_property": ["HSE06 single point with band energies, 60 runs (18 atoms, 81 k-points, spin-polarised): from 9.8 min (bands at 7 k-points) to 33 min (bands at 8 k-points) on 16 vCPUs, summing to 17 h."]}}